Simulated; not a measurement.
{"property": "core-level binding energies and their shifts (XPS)", "surface": "GaAs(110), with one OH on each top Ga and one H on each top As", "species": "What this step leaves on the surface.", "step": "First ligand exchange, on GaAs(110), with one OH on each top Ga and one H on each top As: HfCl₄ binds at O–H and loses Cl as HCl", "equation": "O–H* + HfCl₄ → O–HfCl₃* + HCl", "notation": "A star marks what is bound to the surface.", "molecules": ["HfCl₄, hafnium tetrachloride", "HCl, hydrogen chloride"], "structure_from": "r²SCAN+rVV10 in our DFT code relaxed it, after a search with a learned potential. In that functional the step's energy is -0.95 eV, where a negative one is downhill. That doesn't show that the step occurs, and the product may have lower forms.", "series": ["Core levels after a step on several surfaces: HfCl₄ binds at X–H and loses Cl as HCl, changing the surface", "Core levels after a step on GaAs(110), with one OH on each top Ga and one H on each top As: MCl₄ binds at O–H and loses Cl as HCl, changing the central atom M", "Core levels after a step on GaAs(110), with one OH on each top Ga and one H on each top As: HfL₄ binds at O–H and loses L as HL, changing the ligand L"], "slab": "The slab was cut from the bulk crystal, with 5 atomic layers and the same ending on its back. That and the lowest 2 atomic layers are held. The best arrangements from annealing with the learned potential PET-MAD-S were at most 0.01 eV lower in DFT. Here its cell has 30 Ga, 30 As, 12 O, 23 H, Hf and 3 Cl in all, on 1.35 nm², which makes 0.74 of the added species per nm². The clean face is metastable, as a rearranged form of a slab of 96 atoms lies about 0.8 eV lower in r²SCAN+rVV10.", "definition": "A binding energy is the energy that takes one electron out of that atom's core shell, with the other electrons relaxed and the nuclei held, as in the main line of an X-ray photoelectron spectrum (XPS). It counts from the clean face's vacuum level, with the substrate's own lines held where they are on the clean face, as spectra are aligned in practice. A measured spectrum counts from the sample's Fermi level, and so lies several eV lower, so it's the distances between the lines here, the substrate's included, that compare with one. A shift is this line less the other, so that a positive one is a higher binding energy. Its initial-state part is the change in the depth of the shell's Kohn–Sham level without a hole, and its final-state part is the rest, which is negative where the hole is better screened. Satellites, multiplets and vibrations are left out.", "method": "Plane-wave PAW DFT in VASP 6.6.1, in r²SCAN, HSE06 and PBEsol, all on that one structure, with a cutoff of 450 eV, real-space projectors, Gaussian smearing of 0.05 eV, a shifted 2×2 mesh, and the Coulomb kernel cut off across the vacuum. The PAW files are Ga_d, As_GW, O, H, Hf_sv_GW and Cl_GW. Each energy is the difference of two self-consistent total energies, with and without the hole (ΔSCF). The hole is spherical and has no spin, and the rest of the core is frozen. The runs have no spin. The electron leaves the slab. Our own classical correction turns the thin slab, with a hole in every cell, into a thick solid with one hole. It treats the hole as a charge in a layered dielectric (after Komsa and Pasquarello, Phys. Rev. Lett. 110, 095505, 2013), whose permittivity is the slab's own answer to a field in r²SCAN. With a hole the bands' fillings are held, with few or no empty bands, so VASP's warnings of too few bands and of their order are expected. The energy is minimised until a step gains under 3 meV, or for at most 16 steps (twice, if those still gain over 30), in PBEsol from the ground state's orbitals, and then in each other functional from the last one's. That aims at the state which grows out of the ground state, though where the hole pulls an empty level down, electrons can drift into it. HSE06 took one point of that mesh, plus r²SCAN's change from there to the whole mesh. Charges are Bader's, from critic2, and count the hole's own. They're only a rough guide to a shift, since a hole makes its atom's basin swell, and the border between two atoms of one element moves easily. So a species' gain of Bader electrons overstates what the hole draws from the slab, most of all where its atom is bonded to the surface. A bond here is a distance within about 0.4 Å of the sum of two covalent radii.", "scale": "The calculation gives only differences, so each functional is made to match one measured line of each element, which no shift depends on: Hf 4f7/2 at 14.2 eV from the Fermi level in hafnium (as given by the X-Ray Data Booklet), with HSE06 made to match r²SCAN on HfCl4 gas instead; Cl 2p3/2 at 207.39 eV in HCl gas (as given by Beach, 1985); O 1s at 539.9 eV in H2O gas (as given by Ozaki et al., 2016); As 3d5/2 at 41.7 eV from the Fermi level in arsenic (as given by the X-Ray Data Booklet), with HSE06 made to match r²SCAN on AsH3 gas instead; Ga 2p3/2 at 1116.4 eV from the Fermi level in gallium (as given by the X-Ray Data Booklet), with HSE06 made to match r²SCAN on GaMe3 gas instead. ", "known_errors": "Our lab check was on bare and ended faces of Si, Ge, diamond and SiC, small organic molecules on Si and Ge, and bare III–V faces. r²SCAN missed 31 measured shifts between two lines of one element in one sample by 0.12 eV on average, or 25% of their mean size (HSE06 by 0.12 eV and PBEsol by 0.14 eV), and by 0.6 at most, and had the right sign in 24 of the 25 of 0.2 eV or more. It missed 6 distances between lines of unlike elements by 0.17 eV on average, or 0.06% (HSE06 by 0.16 eV and PBEsol by 0.24 eV), and by 0.3 at most. In a change of those from one species or surface to another it missed by 0.23 eV, or 25% of the changes' mean size. That met our own marks. It had no case like this one, with such a species on this sort of substrate, so these values' errors may be larger. A transition metal's own line in a compound is less sure: r²SCAN missed 6 measured shifts of Ti, Cr, Fe and Co between gases by 0.45 eV on average, or 18% (HSE06 by 0.30 eV). The scale of Hf, As and Ga is set in a metallic crystal, and carries over to other materials less well. On such scales r²SCAN's binding energies of gases were off from measurements by -0.1 to +0.1 eV for Sn, -1.2 to -0.3 eV for Ti, -1.1 to -0.3 eV for Cr, +0.3 to +0.4 eV for Fe and +0.2 to +0.9 eV for Co (at most 0.3%), and no other element was tested. A distance between such a line and another element's has that error too, and shifts between like compounds should be surer. On the molecules by which we chose the PAW files, r²SCAN's shifts differed on average from those of all-electron PySCF, whose whole core relaxes, by 0.04 eV for Hf (2%; 3 molecules; 0.25 eV in the final-state part alone), 0.09 eV for Cl (3%; 7 molecules; 0.03 eV in the final-state part alone), 0.03 eV for O (2%; 8 molecules; 0.05 eV in the final-state part alone), 0.07 eV for As (3%; 3 molecules; 0.03 eV in the final-state part alone) and 0.04 eV for Ga (2%; 4 molecules; 0.29 eV in the final-state part alone). In tests on a few insulators and semiconductors, a line moved by 0.03 eV on average and 0.16 at most with the holes twice as far apart, at the same coverage (21 holes, in PBEsol); by 0.03 eV on average and 0.10 at most with a thicker slab (9 holes, in PBEsol); by 0.01 eV on average and 0.08 at most with a finer k-mesh (15 holes, in PBEsol); by 0.03 eV on average and 0.13 at most with a cutoff of 600 eV and exact projectors (9 holes, in r²SCAN). Between our thin slabs of one compound, the distance of the substrate's own lines from each other varies by up to about 0.4 eV (0.7 in SrTiO₃). No shift of a surface species from a free molecule was checked against measurements, and such a one also has the error of the face's vacuum level. The lines are for this coverage, and include the field of the species in the other cells. In three PBEsol tests outside metals, a quarter of the coverage moved a line by 0.14 to 0.37 eV, or 14 to 27% of the species' change to the vacuum level. A line also depends on its structure: bonds 0.02 Å shorter moved one molecule's Hf 4f by 0.22 eV.", "substrate": {"about": "Its own lines are of a hole on one atom near the clean slab's middle, which is only 5 Å under its outermost atoms, moved by their initial-state shifts to the mean of that element's atoms there.", "binding_energy_eV": {"Ga 2p3/2": {"r²SCAN": 1121.82, "HSE06": 1121.91, "PBEsol": 1121.65}, "As 3d5/2": {"r²SCAN": 45.8, "HSE06": 45.9, "PBEsol": 45.85}}, "electronic_permittivity_in_the_slab's_middle_in_r²SCAN": 10.0, "change_of_the_vacuum_level_from_the_clean_face's_in_r²SCAN_eV": 0.81}, "lines": [{"line": "Hf 4f7/2", "atom": "Hf1", "which_is": "Hf in Cl3Hf, bonded to 3 Cl, and to 2 O of the surface", "atoms_like_it_with_itself": 1, "bond_lengths_ang": {"Cl": [2.36, 2.36, 2.43], "surface O": [1.89, 2.25]}, "height_over_the_clean_face's_outermost_heavy_atom_ang": 1.4, "binding_energy_eV": {"r²SCAN": 21.36, "HSE06": 21.37, "PBEsol": 20.96}, "shifts": [{"from": "free HfCl4's Hf bonded to 4 Cl", "eV": {"r²SCAN": -2.91, "HSE06": -2.9, "PBEsol": -2.93}, "initial-state_part_in_r²SCAN_eV": -1.61, "final-state_part_in_r²SCAN_eV": -1.3}], "in_r²SCAN": {"bader_charge_without_and_with_the_hole_e": [2.45, 2.5], "species'_gain_of_bader_electrons_with_the_hole": 0.38, "correction_for_the_hole's_images_already_included_eV": 2.79}}, {"line": "Cl 2p3/2", "atom": "Cl2", "which_is": "Cl in Cl3Hf, bonded to Hf", "atoms_like_it_with_itself": 1, "bond_lengths_ang": {"Hf": [2.36]}, "height_over_the_clean_face's_outermost_heavy_atom_ang": 3.1, "binding_energy_eV": {"r²SCAN": 203.1, "HSE06": 203.14, "PBEsol": 203.12}, "shifts": [{"from": "free HfCl4's Cl bonded to Hf", "eV": {"r²SCAN": -3.03, "HSE06": -3.01, "PBEsol": -3.02}, "initial-state_part_in_r²SCAN_eV": -1.93, "final-state_part_in_r²SCAN_eV": -1.1}], "in_r²SCAN": {"bader_charge_without_and_with_the_hole_e": [-0.65, 0.09], "species'_gain_of_bader_electrons_with_the_hole": 0.18, "correction_for_the_hole's_images_already_included_eV": 3.02}}, {"line": "Cl 2p3/2", "atom": "Cl3", "which_is": "Cl in Cl3Hf, bonded to Hf", "atoms_like_it_with_itself": 2, "bond_lengths_ang": {"Hf": [2.43]}, "height_over_the_clean_face's_outermost_heavy_atom_ang": 1.9, "binding_energy_eV": {"r²SCAN": 203.26, "HSE06": 203.29, "PBEsol": 203.27}, "shifts": [{"from": "free HfCl4's Cl bonded to Hf", "eV": {"r²SCAN": -2.87, "HSE06": -2.86, "PBEsol": -2.87}, "initial-state_part_in_r²SCAN_eV": -1.53, "final-state_part_in_r²SCAN_eV": -1.34}], "in_r²SCAN": {"bader_charge_without_and_with_the_hole_e": [-0.69, 0.05], "species'_gain_of_bader_electrons_with_the_hole": 0.18, "correction_for_the_hole's_images_already_included_eV": 2.83}}, {"line": "O 1s", "atom": "O4", "which_is": "surface O bonded to H and Ga, and to Hf of the species", "atoms_like_it_with_itself": 1, "bond_lengths_ang": {"H": [0.97], "Ga": [1.88], "species Hf": [2.25]}, "height_over_the_clean_face's_outermost_heavy_atom_ang": 0.0, "binding_energy_eV": {"r²SCAN": 536.72, "HSE06": 536.74, "PBEsol": 536.65}, "in_r²SCAN": {"bader_charge_without_and_with_the_hole_e": [-1.28, -0.84], "correction_for_the_hole's_images_already_included_eV": 2.55}}, {"line": "O 1s", "atom": "O5", "which_is": "surface O bonded to Ga, and to Hf of the species", "atoms_like_it_with_itself": 1, "bond_lengths_ang": {"Ga": [1.82], "species Hf": [1.89]}, "height_over_the_clean_face's_outermost_heavy_atom_ang": 0.0, "binding_energy_eV": {"r²SCAN": 534.81, "HSE06": 534.79, "PBEsol": 534.9}, "in_r²SCAN": {"bader_charge_without_and_with_the_hole_e": [-1.22, -0.74], "correction_for_the_hole's_images_already_included_eV": 2.6}}], "agreement_of_the_functionals": {"shifts_whose_sign_they_agree_on": 3, "shifts_whose_sign_they_disagree_on": 0, "their_mean_span": "0.02 eV, or 1% of the shifts' mean size"}, "clean_face's_top_atoms'_binding_energies_in_r²SCAN_eV": ["O bonded to H and Ga, 0.0 Å deep: 535.69"], "structure": {"about": "In Å, with z along the outward normal. The atoms with lines are numbered, and the rest of the species and the slab's nearest atoms follow.", "cell_ang": [[11.98, 0.0, 0.0], [0.0, 11.295, 0.0], [0.0, 0.0, 25.0]], "atoms": ["Hf1 0.00 0.00 0.00", "Cl2 1.58 -0.41 1.70", "Cl3 -1.23 -2.04 0.50", "O4 -1.75 0.12 -1.41", "O5 1.20 0.05 -1.46", "Cl -0.59 2.19 0.64", "H -2.40 -0.56 -1.19", "Ga 1.68 1.07 -2.89", "Ga -2.13 1.16 -2.93", "H -0.19 -2.42 -1.81", "H -0.21 3.51 -1.90", "As -0.20 2.59 -3.08", "As 1.78 -0.34 -4.90", "H -4.25 -2.35 -1.77", "As -2.21 -0.33 -4.89", "H 3.78 -2.35 -1.77"]}, "run_times": ["the ground state of a slab in VASP, in PBEsol and then r²SCAN, with its answer to a field (99 atoms): 1,607 s on 16 vCPUs (AMD EPYC).", "the ground state of a slab in VASP, in PBEsol and then r²SCAN and then HSE06 (99 atoms): 2,760 s on 16 vCPUs (AMD EPYC).", "a core hole of a slab in VASP, in PBEsol and then r²SCAN, 5 runs (99 atoms): 466 to 726 s each on 16 vCPUs (AMD EPYC, Intel Xeon).", "a core hole of a slab in VASP, in PBEsol and then r²SCAN and then HSE06, 5 runs (99 atoms): 1,129 to 1,683 s each on 16 vCPUs (AMD EPYC, Intel Xeon)."]}